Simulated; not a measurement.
{"formula": "Ba3Al4O9", "space_group": "P-1", "property": "point defect", "of": {"defect": "N on O's site", "site": ["O", "2i", 0.2317, 0.382, 0.7913]}, "method": {"name": "r²SCAN supercell at one k-point, searched from several starting structures in PBEsol, corrected for its size, and set against HSE06's band edges", "program": "VASP 6.6.1, with our DFT code for the band edges and the permittivity, and pydefect 0.10.1 for the correction", "known_error": "Twenty-four acceptors' levels were 0.26 eV from measured ones on average, and mostly too deep; formation energies were 0.5 eV off for Schottky and Frenkel pairs, nearly all in halides, and a like calculation of neutral oxygen vacancies was 0.8 eV off."}, "notes": ["Only the nearest neighbours are listed, so longer bonds may be left out.", "The remaining notes are on the crystal's structure and ground state.", "The gap in r²SCAN is typically 20 to 30% too narrow, by our tests."], "caution": "Some of these results are doubtful; see the notes after them.", "values": {"stable_charges": null, "transition_levels": null, "formation_energy_with_fermi_level_at_valence_band_top_eV": null, "formation_energy_with_fermi_level_in_mid_gap_eV": null}, "structure": {"cell": {"a": 6.934, "b": 8.154, "c": 9.764, "alpha": 85.05, "beta": 73.61, "gamma": 73.7}, "sites": [["Ba", "2i", 0.0485, 0.0545, 0.1945], ["Ba", "2i", 0.1764, 0.5607, 0.1523], ["Ba", "2i", 0.3032, 0.2176, 0.4627], ["Al", "2i", 0.2607, 0.7221, 0.433], ["Al", "2i", 0.3338, 0.5581, 0.7323], ["Al", "2i", 0.414, 0.1848, 0.8057], ["Al", "2i", 0.4339, 0.8225, 0.9112], ["O", "2i", 0.0386, 0.7902, 0.371], ["O", "2i", 0.2044, 0.6995, 0.6196], ["O", "2i", 0.2317, 0.382, 0.7913], ["O", "2i", 0.2809, 0.0292, 0.8796], ["O", "2i", 0.2953, 0.6813, 0.8825], ["O", "2i", 0.3101, 0.2308, 0.1939], ["O", "2i", 0.3985, 0.5183, 0.3546], ["O", "2i", 0.4162, 0.7982, 0.0947], ["O", "2i", 0.4236, 0.8656, 0.3731]], "relaxed_in": "r²SCAN", "starting_structure": "a guess, made by putting other elements into another crystal's structure, and relaxing or resizing it with learned potentials"}, "ground_state": {"method": "r²SCAN", "program": "our DFT code", "energy_above_hull_meV_per_atom": 0, "magnetic_order": "none"}, "notes_on_the_results": {"notes": ["Charges from +3 to −1 were calculated, in a supercell of 96 atoms whose images lie 12.1 Å apart. There, at one mean-value k-point, away from Γ, VASP relaxed 18 defect structures with PBEsol, and then, with r²SCAN, the best at each charge that the defect held. A relaxation stops, often at its first step in the second functional, once it is predicted to gain under 4 meV more in the first or 8 meV in the second, and that gain is counted. One that runs out of steps may have up to 50 meV left. The size correction (after Kumagai and Oba) uses a static permittivity of 8.7 to 10.1 by axis. Of three sites it is on the one that is lowest at a charge of −1, by 0.09 and 0.49 eV in PBEsol. Its other charges were started only there, and on another site its levels may differ. Of the nine sites that O has, only three were calculated.", "The band edges are HSE06's, by our DFT code, 5.4 eV apart. Aligned by the mean electrostatic potential, HSE06's valence-band top lies 0.78 eV below r²SCAN's, and its conduction-band bottom 0.24 eV above r²SCAN's, whose gap is 4.40 eV with the supercell's settings. Unless it is said below, a deep level stays put while those edges move, so its depth changes by that edge's shift.", "The defect's levels aren't settled, since at a charge of +2 a run didn't finish or didn't settle.", "The study goes on without counting those runs of the defect, so none of the numbers below is settled. As the Fermi level rises through the gap, the defect's charge goes from +2 to 0, then −1. (+2/0) lies 1.16 eV above the valence-band top and 4.26 eV below the conduction-band bottom. It takes more than one electron at once (negative U), and there the charge +1 lies 0.16 eV higher. (0/−1) lies 2.73 eV above the valence-band top and 2.69 eV below the conduction-band bottom. A missing state could only deepen the acceptor level.", "At a charge of −1, it has 2 Al at 1.79 Å and 1 Ba at 2.55 Å, where O had 2 Al at 1.76 Å and 1 Ba at 2.64 Å. At a charge of 0, with one unpaired electron and 83% of the atoms' spin on one N, it has 2 Al at 1.85 Å and 1 Ba at 2.72 Å, where O had 2 Al at 1.76 Å and 1 Ba at 2.64 Å. At a charge of +2, with one unpaired electron and 70% of the atoms' spin on one N, it has 1 O at 1.44 Å and 2 Al at 1.95 Å, where O had 2 Al at 1.76 Å and 1 Ba at 2.64 Å (of which 1 Ba is now 3.25 Å away), and lies 0.7 Å off the site, and one O atom has moved 1.1 Å towards the defect's site.", "Formation energy, not settled: 2.10 eV with the Fermi level in mid-gap (−0.22 eV at the valence-band top and −0.59 eV at the conduction-band bottom), under the conditions of growth that favour the defect most, with chemical potentials, counted from the elements at 0 K, of −1.03 eV for N and −4.40 eV for O, in equilibrium with N₂ gas at 1000 K and 1 bar, solid Ba₄Al₂O₇ from the Materials Project and solid AlN from the Materials Project. Where the energy is below zero, the defect would form until it had moved the Fermi level.", "At a charge of −1 the defect can capture a hole from the valence-band top, which frees 2.73 eV. Its luminescence isn't settled, since its levels aren't, so these numbers are only for information. The atoms then move, by 3.7 amu^½ Å in mass-weighted distance, and give 1.07 eV to phonons, so the emission peaks at 1.66 eV. Of that relaxation, 0.39 eV is the correction for the cell's size, mostly for the ions' polarisation beyond it. The motion and its forces are only those within the cell. By the forces that set off that motion, the phonons' mean energy is 65 meV, and so the Huang–Rhys factor is 17. That makes the band 0.62 eV wide at half its height in the cold, and 0.67 eV at 300 K. The two states' parabolas cross 0.64 eV up, which is the classical barrier to capture without light. Any error in HSE06's gap passes into these energies.", "At a charge of +2 at least one starting structure didn't settle, or rearranged the whole cell, and is left out."]}, "run_times": {"this_property": ["Our DFT code, r²SCAN single point (32 atoms, 24 k-points): 9 s on 16 vCPUs (AMD EPYC).", "Our DFT code, HSE06 single point with band energies (32 atoms, 12 k-points, bands at 1 k-point): 2.8 min on 16 vCPUs (AMD EPYC).", "Our DFT code, r²SCAN single point with band energies (32 atoms, 48 k-points, bands at 4 k-points): 15 s on 16 vCPUs (AMD EPYC).", "Our DFT code, r²SCAN DFPT Γ-point phonons, permittivity and Born charges with their ground state (32 atoms, 24 k-points, further k-points of its own for the field's response): 89 s on 16 vCPUs (AMD EPYC).", "pydefect, finite-size charge corrections, 20 runs: 2 to 3 s each on 4 vCPUs (AMD EPYC), summing to 47 s.", "Its runs, timed or not, include those on the perfect crystal, and any on an element, but not those behind its hull of competing phases."]}}